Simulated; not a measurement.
{"formula": "MgZnS2", "space_group": "P-4m2", "property": "point defect", "of": {"defect": "S on Zn's site"}, "method": {"name": "HSE06 supercell at one k-point, with the atoms held where r²SCAN left them after a search in PBEsol, and corrected for its size", "program": "VASP 6.6.1, with our DFT code for the band gap and the permittivities, and pydefect 0.10.1 for the correction", "known_error": "This sort of defect wasn't checked systematically, but donors' levels deeper than 0.1 eV were 0.3 eV from measured ones on average, and anion vacancies' 0.5 eV."}, "notes": ["Charges from +4 to −2 were calculated, in a supercell of 48 atoms whose images lie 10.3 Å apart. There, at one mean-value k-point, away from Γ, VASP relaxed 25 defect structures with PBEsol, and then, with r²SCAN, the best at each charge that the defect held. A relaxation stops, often at its first step in the second functional, once it is predicted to gain under 4 meV more in the first or 8 meV in the second, and that gain is counted. One that runs out of steps may have up to 50 meV left. The size correction (after Kumagai and Oba) uses a static permittivity of 7.2 to 7.5 by axis.", "VASP then ran HSE06 on six of the defect's structures and on the perfect cell, with the atoms held. Those are the states that were stable in r²SCAN or might become so, and the hybrid hasn't tested any other charge. The valence-band top is the perfect cell's highest level, moved by r²SCAN's step from its k-point to the true top, and the gap of 3.8 eV is HSE06's by our DFT code.", "Only the nearest neighbours are listed, so longer bonds may be left out.", "The remaining notes are on the crystal's structure and ground state.", "The gap in r²SCAN is typically 20 to 30% too narrow, by our tests."], "caution": "Some of these results are doubtful; see the notes after them.", "values": {"host_band_gap_eV": 3.81, "stable_charges": [2, 1, 0, -2], "further_charges_may_be_stable": true, "transition_levels": [{"charges": "+2/+1", "above_valence_band_eV": 0.48, "below_conduction_band_eV": 3.32}, {"charges": "+1/0", "above_valence_band_eV": 0.79, "below_conduction_band_eV": 3.02}, {"charges": "0/-2", "above_valence_band_eV": 2.23, "below_conduction_band_eV": 1.57}]}, "structure": {"cell": {"a": 3.901, "c": 5.545}, "sites": [["Mg", "1a", 0, 0, 0], ["Zn", "1c", 0.5, 0.5, 0.5], ["S", "2g", 0, 0.5, 0.2626]], "relaxed_in": "r²SCAN", "starting_structure": "a calculated one from the Materials Project"}, "ground_state": {"method": "r²SCAN", "program": "our DFT code", "energy_above_hull_meV_per_atom": 31, "magnetic_order": "none"}, "notes_on_the_results": {"notes": ["As the Fermi level rises through the gap, the defect's charge goes from +2 to +1, then 0, then −2. (+2/+1) lies 0.48 eV above the valence-band top and 3.32 eV below the conduction-band bottom. (+1/0) lies 0.79 eV above the valence-band top and 3.02 eV below the conduction-band bottom. (0/−2) lies 2.23 eV above the valence-band top and 1.57 eV below the conduction-band bottom. It takes more than one electron at once, but there the charge −1 lies 0.00 eV higher, so near that a negative U isn't shown.", "Counting from the valence-band top, the study from r²SCAN's energies, in the same gap, has (+2/+1) at 0.40 eV; (+1/0) at 0.90 eV; (0/−1) at 2.19 eV; (−1/−2) at 2.28 eV.", "At a charge of +2, it has 3 S at 2.14 to 2.38 Å, where Zn had 4 S at 2.35 Å (of which 1 S is now 2.66 Å away). At a charge of +1, with one unpaired electron and 78% of the atoms' spin on two S, it has 3 S at 2.15 to 2.44 Å, where Zn had 4 S at 2.35 Å (of which 1 S is now 2.94 Å away), and lies 0.5 Å off the site. At a charge of 0, it has 3 S at 2.19 to 2.43 Å, where Zn had 4 S at 2.35 Å (of which 1 S is now 3.33 Å away), and lies 0.9 Å off the site. At a charge of −2, it has 1 S at 2.16 Å and 2 Mg at 2.50 Å, where Zn had 4 S at 2.35 Å (of which 3 S are now 2.84 to 3.56 Å away), and lies 1.7 Å off the site, and one S atom has moved 1.1 Å away from the defect's site.", "HSE06 often makes so wide a gap too narrow, by a few tenths of an eV or, in the widest, by over 2 eV, so levels may lie further from one edge or both than is given, and one just inside the true gap may be missed."]}, "run_times": {"this_property": ["Our DFT code, r²SCAN single point (4 atoms, 96 k-points): 4 s on 4 vCPUs (AMD EPYC).", "Our DFT code, HSE06 single point (4 atoms, 64 k-points): 4 s on 16 vCPUs (AMD EPYC).", "Our DFT code, r²SCAN single point with band energies (4 atoms, 216 k-points, bands at 4 k-points): 5 s on 4 vCPUs (Intel Xeon 6975P-C).", "Our DFT code, r²SCAN DFPT Γ-point phonons, permittivity and Born charges with their ground state (4 atoms, 96 k-points, further k-points of its own for the field's response): 24 s on 4 vCPUs (Intel Xeon 6975P-C).", "pydefect, finite-size charge corrections, 31 runs: 2 to 4 s each on 4 vCPUs, summing to 78 s.", "Its runs, timed or not, include those on the perfect crystal, and the semilocal search for the defect's structures."]}}